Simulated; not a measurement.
{"formula": "YMnInTe3", "space_group": "Cmcm", "property": "magnetic ground state among collinear orders", "method": {"name": "r²SCAN+rVV10", "program": "dft", "known_error": "On insulators without a U in our tests, it told rightly whether a magnet has a net moment or is an antiferromagnet in 124 of 135, missed measured ordered moments by 0.4 μB on average, and gave an order to 9 of 22 that really have none. Its competing phases and elements may have used any of our builds. Put on one zero, their energies agreed within 0.13 meV per atom in nine of ten, but about one magnetic run in fifty ended in another state."}, "notes": ["The moments are spins alone, and a site's is that within a sphere whose radius is about 0.4 of its atom's shortest bond.", "The values with spin–orbit coupling rest on a further run, with no atom moved and the spins started along c. All the others leave it out.", "Without a U, the gap in r²SCAN+rVV10 of a compound with moments on an open d shell can be several times too narrow."], "caution": "Some of these results are doubtful; see the notes after them.", "structure": {"cell": {"a": 4.351, "b": 15.004, "c": 11.546}, "sites": [["Y", "4a", 0, 0, 0], ["Mn", "4c", 0, 0.4632, 0.25], ["In", "4c", 0, 0.7565, 0.25], ["Te", "4c", 0, 0.0748, 0.25], ["Te", "8f", 0, 0.3614, 0.0584]], "relaxed_in": "r²SCAN+rVV10", "starting_structure": "a calculated one from the Open Quantum Materials Database"}, "values": {"magnetic_order": "antiferromagnetic", "kind_of_order_is_decided_in_this_method": true, "net_moment_μB_per_formula_unit": 0.0, "site_moments_μB": {"Mn": [4.22, -4.22]}, "with_spin_orbit": {"sizes_of_spin_moments_μB": {"Mn": 4.22}}, "without_it_on_the_same_k_points": {"sizes_of_spin_moments_μB": {"Mn": 4.22}}, "list_of_orders": [{"order": "the ground state's order (spins opposed in all of the Mn–Mn pairs at 4.38 Å, none at 5.89 Å and half at 7.79 Å)", "energy_meV_per_magnetic_atom": -69}, {"order": "spins opposed in all of the Mn–Mn pairs at 4.38 Å, half at 5.89 Å and half at 7.79 Å", "energy_meV_per_magnetic_atom": -58}, {"order": "spins opposed in all of the Mn–Mn pairs at 4.38 Å, all at 5.89 Å and half at 7.79 Å", "energy_meV_per_magnetic_atom": -47}, {"order": "spins opposed in none of the Mn–Mn pairs at 4.38 Å, all at 5.89 Å and all at 7.79 Å", "energy_meV_per_magnetic_atom": -44}, {"order": "parallel spins", "energy_meV_per_magnetic_atom": 0}]}, "ground_state": {"method": "r²SCAN+rVV10", "program": "dft", "energy_above_hull_meV_per_atom": 31}, "notes_on_the_results": {"notes": ["By their coarse meshes of k-points, the list's energies can be several meV off.", "Spins are opposed in all of the Mn–Mn pairs at 4.35 Å and in none at 5.88 Å. The spins form alternating (110) layers, 4.2 Å apart.", "This is the lowest state found from nine collinear starts. The list's distances and energies, per Mn, are from rougher runs with fewer k-points, on the structure relaxed from parallel spins. With the two compared states relaxed and with the full k-points, this state lies 72 meV per Mn below parallel spins. The list leaves out further states, from −44 up."]}}